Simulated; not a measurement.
{"formula": "MgZr6Sb2", "space_group": "P-62m", "property": "Bader charges", "method": {"name": "r²SCAN, with Bader's analysis of the density", "program": "our DFT code", "known_error": "In our tests on over 100 crystals, our DFT code's and VASP's mean charges of an element differed by 0.01 e in the median, and by about 0.3 e at most, in perchlorates, where our DFT code's match a calculation with all the electrons."}, "notes": ["Sites are numbered by element in the order of the structure's list, and are given only where an element's atoms differ by 0.05 e or more.", "A Bader charge is not an oxidation state: in a salt it's usually smaller, and in an alloy it also counts how the atoms share the space.", "Our own script averages the atoms' charges, and gives any maximum of the density on a bond between two like atoms of a non-metal or metalloid to those atoms.", "Electrons between the atoms, as in an electride, count as an atom's unless the density has a maximum there.", "The values leave out spin–orbit coupling."], "caution": "Some of these results are doubtful; see the notes after them.", "values": {"mean_charges_e": {"Mg": null, "Zr": 0.46, "Sb": -1.85}, "charges_of_unlike_sites_e": {"Zr1": 0.63, "Zr2": 0.29}, "mean_basin_volumes_Å3": {"Mg": 6.5, "Zr": 22.1, "Sb": 31.9}, "electrons_outside_the_atoms_per_formula_unit": null}, "structure": {"cell": {"a": 7.75, "c": 3.931}, "sites": [["Mg", "1a", 0, 0, 0], ["Zr", "3f", 0.4092, 0, 0], ["Zr", "3g", 0.7492, 0, 0.5], ["Sb", "2d", "1/3", "2/3", 0.5]], "relaxed_in": "r²SCAN", "starting_structure": "a calculated one from the Alexandria database"}, "ground_state": {"method": "r²SCAN", "program": "our DFT code", "energy_above_hull_meV_per_atom": 94, "magnetic_order": "none"}, "notes_on_the_results": {"notes": ["The density has maxima away from the nuclei, whose 0.33 electrons per formula unit belong to no atom.", "Some are so faint that a small change of the density could remove them. Mg has +1.29 e with them and about +1.16 without, so its charge is not settled."]}, "run_times": {"this_property": ["Our DFT code, r²SCAN single point with Bader charges (9 atoms, 637 k-points): 79 s on 4 vCPUs (Intel Xeon)."]}}